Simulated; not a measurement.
{"formula": "Tl2InBr5", "space_group": "I4mm", "property": "spin–orbit splittings at the band edges", "method": {"name": "r²SCAN with spin–orbit coupling", "program": "dft", "known_error": "In our tests on 11 semiconductors with no atom heavier than tellurium, r²SCAN's split-off energies were typically 5% under the measured ones (in Carrier and Wei, arXiv:cond-mat/0403409), while its gaps are usually too narrow, and its spin splittings have had only one test against measurement (Sakano et al., arXiv:1205.3005)."}, "notes": ["The bands, and so the gap, were made self-consistent with spin–orbit coupling, with no atom moved.", "Coordinates of k are in the reciprocal axes of the conventional cell.", "The remaining notes are on the crystal's structure and ground state.", "Without spin–orbit coupling, the gap in r²SCAN+rVV10 of a halide of Tl or Pb is typically about 10% too narrow."], "caution": "The crystal's structure or ground state is in some doubt; see the notes after the results.", "values": {"r²SCAN_gap_without_the_coupling_eV": 2.94, "r²SCAN_gap_with_the_coupling_eV": 2.86, "valence_top_at": "near k = (0.25, 0, 0)", "conduction_bottom_at": "Γ", "valence_spin_splitting_meV": 69, "conduction_spin_splitting_meV": 0, "conduction_spin_splitting_coefficient_α_eV_Å": "under 0.05"}, "structure": {"cell": {"a": 7.702, "c": 9.882}, "sites": [["Tl", "4b", 0, 0.5, 0], ["In", "2a", 0, 0, 0.2487], ["Br", "2a", 0, 0, 0.5022], ["Br", "8c", 0.2369, 0.2369, 0.198]], "relaxed_in": "r²SCAN+rVV10", "starting_structure": "a calculated one from the Alexandria database"}, "ground_state": {"method": "r²SCAN+rVV10", "program": "dft", "energy_above_hull_meV_per_atom": 76, "magnetic_order": "none"}, "notes_on_the_results": {"notes": ["Without the coupling, neither edge is a threefold level that lies clear of the other bands, so no split-off energy is given.", "Spins at the valence edge: the band's two branches lie 69 meV apart. The edge is a valley away from the k-points at which time reversal makes them meet, so it has no linear coefficient. Of such points the band comes nearest to the edge at Γ, 55 meV lower, near which its branches part by 2αk, with α of 0.34 eV Å across [0 0 1] and next to nothing along it.", "Spins at the conduction edge: the band's two branches lie within 1 meV of each other. Near Γ they have no splitting that is linear in k, or one with a coefficient under 0.05 eV Å. The fit gives about 0.034, which is too small to be resolved here.", "The remaining notes are on the crystal's structure and ground state.", "The crystal's relaxation moved far from the starting structure."]}, "run_times": {"this_property": ["r²SCAN single point, 2 runs (8 atoms): 5 s (3×3×3 k-mesh) and 9 s (5×5×5 k-mesh) on 4 vCPUs (Intel Xeon).", "r²SCAN single point with band energies, 2 runs (8 atoms, 3×3×3 k-mesh): 8 s (bands at 20 k-points) and 11 s (bands at 38 k-points) on 4 vCPUs (Intel Xeon).", "r²SCAN+SOC single point with band energies (8 atoms, 3×3×3 k-mesh, with a search for the band edges over many further k-points): 21 s on 16 vCPUs (Intel Xeon).", "Together these used 7.8 vCPU-minutes."]}}